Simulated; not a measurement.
{"property": "migration barrier, by several methods", "host": "CaF2", "host_structure": "fluorite-type", "defect": "interstitial N", "charge": -1, "unpaired_electrons": 2, "definition": "The highest point of the lowest path that was found on which the guest can travel without end in at least one direction, counted from the defect's lowest form (a form is a relaxed local minimum), at a fixed charge and spin. As for diffusion in equilibrium, the path needn't pass through that form, though a guest that starts there has to get out of it first. The guest may take a host atom's site while that atom stays beside it (within 3.3 Å for the lowest form, unless the path has a lower one, and about 4.7 Å on the way, or 0.3 Å more in the larger cell). It leaves out the energy to form the defect, and any trapping at others. That path is r²SCAN's, for travel in all three dimensions. A rough first look in r²SCAN tried the charges +3, +1, −1 and −3. This one was taken as the lowest of those over part of the gap. It needn't be the stable one at a given Fermi level.", "in_every_method": "The structures are r²SCAN's, in fixed supercells on the host's r²SCAN lattice, and the other methods' values are at those. A method shares the doubts of those that it builds on. There is no zero-point, thermal or spin–orbit term, and the two functionals have no added dispersion term. The number of unpaired electrons is held. A charged cell has a uniform background, and no correction, which would nearly cancel in a barrier.", "check_against_measurements": "Only the two functionals were set against measurements of anything like this defect. The search can miss a lower form or path, which no later method would mend, and a measured barrier can include trapping or be along a harder direction.", "methods": [{"method": "r²SCAN", "program": "dft", "how": "Plane-wave PAW DFT, on the host's r²SCAN lattice, with the supercell fixed and all atoms free. Forms were relaxed from many starts and joined by climbing-image elastic bands, in r²SCAN at 420 eV, in 81 sites with one mean-value k-point. The search then went on from its low forms and hops in 324 sites with the Γ point. In all it took 150 relaxations and 92 bands in r²SCAN. r²SCAN's barrier is from single points on the deciding structures, at 520 eV with one mean-value k-point. Those runs were made earlier, and aren't among the times below.", "known_error": "It missed 10 loosely measured barriers of interstitials, most in nitrides, by 0.43 eV on average (at worst 1.15 too low).", "barrier_eV": 0.6}, {"method": "HSE06", "program": "dft", "how": "r²SCAN's value, plus the change from r²SCAN to HSE06 in self-consistent single points, in 81 sites at 520 eV with one mean-value k-point.", "known_error": "With its own structures it did about as well as r²SCAN on those.", "barrier_eV": 0.59}, {"method": "RPA+ on r²SCAN's orbitals", "program": "dft", "how": "r²SCAN's value, plus the change from r²SCAN to exact exchange with random-phase correlation and a local short-range correction, evaluated once on r²SCAN's orbitals. That is for the whole cell of 81 sites at 500 eV, without the cores' correlation, at the one k-point (½, ½, 0).", "known_error": "It wasn't checked on this sort of defect, and was no nearer than r²SCAN to other guests' measured barriers. Another k-point moved its change by up to 0.24 eV in a test with a small gap, and by 0.03 or less in four others.", "barrier_eV": 0.65, "each_run_with_its_scf": ["21.9 minutes on 32 vCPUs, with 25 GiB", "23.4 minutes on 32 vCPUs, with 25 GiB"]}, {"method": "RPA+ on HSE06's orbitals", "program": "dft", "how": "HSE06's value, plus the change from HSE06 to exact exchange with random-phase correlation and a local short-range correction, evaluated once on HSE06's orbitals. That is for the whole cell of 81 sites at 500 eV, without the cores' correlation, at the one k-point (½, ½, 0).", "known_error": "It wasn't checked on this sort of defect, and was no nearer than r²SCAN to other guests' measured barriers. Other k-points moved its change by up to 0.05 eV in five hops in Si and Ge.", "barrier_eV": 0.65, "each_run_with_its_scf": ["31.3 minutes on 32 vCPUs, with 34 GiB", "29.1 minutes on 32 vCPUs, with 34 GiB"]}, {"method": "CCSD(T) embedded in RPA+", "program": "dft", "how": "The value in RPA+ on HSE06's orbitals, plus the change when coupled cluster with singles, doubles and perturbative triples replaces it for a region around the defect, in the same cell and at the same k-point. It keeps about 8 to 11 virtual natural orbitals for each occupied one, with an MP2 correction for more. The rest of the crystal stays in RPA+.", "known_error": "It wasn't checked on this sort of defect, and was no nearer than r²SCAN to other guests' measured barriers. A larger region or more virtual orbitals moved it by up to 0.03 eV in five simple closed-shell hops.", "why_null": "It wasn't run, since a region of whole shells, with all the nearest neighbours of the atoms that change, would have over about 33 occupied orbitals, the limit that was set for these machines' memory.", "barrier_eV": null}], "structures": {"about": "r²SCAN's places in the smaller cell, in Å, of the atoms near the change, at the minimum and then at the saddle, where like atoms are paired by nearness. The saddle needn't lie beside the minimum, so the arrows needn't show a single hop, and an atom's periodic image may be nearer to the guest than the place that is shown.", "unit_cell_ang": [[5.439, 0.0, 0.0], [0.0, 5.439, 0.0], [0.0, 0.0, 5.439]], "supercell_ang": [[0.0, 8.158, 8.158], [8.158, 0.0, 8.158], [8.158, 8.158, 0.0]], "atoms": ["N 0.00 0.00 0.00 → -0.48 0.67 -0.48", "F -1.53 1.46 -1.47 → -2.21 0.53 -2.22", "Ca -2.77 2.75 -2.75 → -2.76 2.64 -2.76", "Ca 0.00 0.05 -2.60 → -0.07 -0.05 -2.70", "Ca -2.70 0.00 0.00 → -2.69 -0.05 -0.07", "Ca 0.00 2.59 -0.05 → 0.08 2.82 0.08", "F -1.44 1.41 1.42 → -1.43 1.43 1.55", "F 1.53 1.46 -1.47 → 1.55 1.43 -1.43", "F -1.36 1.37 -4.10 → -1.30 1.45 -4.25", "F -4.14 1.36 -1.36 → -4.25 1.44 -1.30", "F 1.45 1.41 1.42 → 1.40 1.41 1.40", "F -1.44 -1.42 -1.42 → -1.38 -1.70 -1.39", "F 1.45 -1.41 -1.42 → 1.41 -1.40 -1.39", "F -1.53 -1.46 1.46 → -1.39 -1.40 1.41", "F 1.53 -1.47 1.47 → 1.37 -1.34 1.37", "Ca 0.00 -2.59 0.05 → 0.00 -2.69 0.00", "Ca 0.00 -0.05 2.60 → -0.02 0.02 2.69", "F -1.36 4.10 -1.37 → -1.36 3.89 -1.36", "Ca 2.70 0.00 0.00 → 2.69 0.02 -0.03", "F -4.09 1.36 -4.09 → -4.12 1.36 -4.12", "F -1.35 -1.35 -4.08 → -1.36 -1.39 -4.13", "F -4.10 -1.36 -1.36 → -4.13 -1.39 -1.36", "F -4.07 -1.36 -4.07 → -4.09 -1.36 -4.09", "Ca -2.70 0.00 -5.44 → -2.70 0.01 -5.43", "Ca -5.46 0.00 -2.73 → -5.42 0.01 -2.70"]}, "run_times": ["r²SCAN single point, in the DFT code, 2 runs (82 atoms): 18 s each on 16 vCPUs (AMD EPYC).", "HSE06 single point, in the DFT code, 2 runs (82 atoms): 120 to 175 s each on 16 vCPUs (AMD EPYC).", "RPA+ single point on r²SCAN's orbitals, in the DFT code, 2 runs (82 atoms): 1,316 to 1,402 s each on 32 vCPUs (AMD EPYC).", "RPA+ single point on HSE06's orbitals, in the DFT code, 2 runs (82 atoms): 1,748 to 1,878 s each on 32 vCPUs (AMD EPYC)."]}